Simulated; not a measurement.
{"material": "amorphous Si₈₃Zn₁₇ oxide", "nominal_atomic_percent": {"O": 64.66, "Si": 29.33, "Zn": 6.01}, "how_its_cells_were_made": "The learned potential PET-MAD-S 1.6 cooled 6 melts of about 99 atoms (starting temperature 4100 to 4400 K) at 91 to 98 K/ps, with its pressure corrected to DFT's, to 45% of their starting temperature, and then to 300 K in a few ps. VASP, in r²SCAN+rVV10 without spin, then relaxed each glass's atoms and volume at 0 K. Springs kept the hot anions from pairing. So fast a quench leaves more disorder than a real glass has, and the composition may really crystallise or unmix.", "cells": 6, "density": {"method": "The volume that VASP's r²SCAN+rVV10 gave after the learned potential's quench.", "known_error": "It was 4% from the measured density (root mean square) in 45 oxide glasses and dense films.", "caution": "Some of these results are doubtful; see the notes after them.", "g_per_cm3": 2.53, "notes_on_the_results": {"caution": ["In cells 2 and 5, 9.4 to 11% of the volume lies over 2.2 Å from any atom, where another cell of this glass has 3%. Such holes can put the density, the conductivity and the dielectric constants far under a dense film's."]}}, "thermal_conductivity": {"method": "Calculated by the harmonic theory of Allen and Feldman, in r²SCAN+rVV10 without spin, by our plane-wave PAW DFT code. That relaxed each cell's atoms again at its volume, to 0.003 eV/Å, and found its force constants by perturbation theory, at 500 eV and Γ. They were interpolated to 4×4×4 wavevectors, with the long-ranged forces of the Born charges. A mode's diffusivity sums its couplings to the others by the heat flux, and we gave that sum's delta function a Gaussian's standard deviation of 1.5 meV, which is four spacings of the lower half of the modes. The modes have Bose–Einstein statistics, and the structure is frozen at every temperature. Anharmonicity, the long free paths of sound waves, any electrons' heat and a film's interfaces are left out.", "known_error": "It usually reads low, and it failed its check on films. For about 55 bulk oxide glasses at room temperature, it gave a median 0.8 of the measured value, and 0.65 to 1.1 for eight in ten. About a quarter of those were measured as diffusivities, which we multiplied by our own heat capacities. For 19 oxide and nitride films the median was 0.8 too, but that range was 0.5 to 1.6, and it predicted the changes between one laboratory's films no better than assuming none. In–Zn and In–Ga–Zn oxides read 0.45 to 0.75, and no oxide of Hf or Zr could be checked. Other temperatures are nearly unchecked, and the cold values can be much lower still, as Si₃N₄'s was at 100 K.", "numerical_tests": "In tests on three to fourteen oxide cells each, other k-points, a higher cutoff or HSE06 moved the value at 300 K by under 2%. Twice the atoms moved Al₂O₃'s by 2%, and SiO₂'s by −1 ± 8%. VASP's force constants, with our own sum, agreed within 3% in two cells.", "at_300_k_w_per_m_k": 0.815, "its_standard_error_over_the_cells": 0.05, "by_cell_at_300_k_w_per_m_k": {"1": 1.01, "2": 0.676, "3": 0.827, "4": 0.683, "5": 0.78, "6": 0.912}, "thermal_diffusivity_at_300_k_mm2_per_s": 0.471, "by_temperature_w_per_m_k": {"100 K": 0.422, "150 K": 0.574, "200 K": 0.68, "250 K": 0.757, "300 K": 0.815, "400 K": 0.895, "500 K": 0.947, "600 K": 0.981}}, "minimum_thermal_conductivity": {"method": "Cahill and Pohl's formula, for comparison, with the speeds of sound from Voigt's averages of VASP's r²SCAN+rVV10 elastic constants. For those a learned potential proposed how the ions follow a strain.", "known_error": "For about 75 oxides and nitrides, the value at 300 K was a median 1.0 times the measured one, and 0.7 to 1.6 for eight in ten. Such cells' Young's moduli average about a fifth under the measured ones, so the speeds are probably a tenth low.", "longitudinal_and_transverse_speeds_km_per_s": [5.3, 3.17], "at_300_k_w_per_m_k": 0.96, "at_high_temperature_w_per_m_k": 1.1}, "thermodynamics": {"method": "Our harmonic sums over the same r²SCAN+rVV10 modes of our DFT code, at constant volume.", "known_error": "They weren't checked against measurements. They leave out anharmonicity, expansion, the glass transition and the configurational entropy.", "heat_capacity_j_per_g_k": {"100 K": 0.261, "150 K": 0.396, "200 K": 0.508, "250 K": 0.601, "300 K": 0.68, "400 K": 0.799, "500 K": 0.88, "600 K": 0.935}, "vibrational_entropy_at_300_k_j_per_k_and_mole_of_atoms": 15.5, "zero_point_energy_mev_per_atom": 99.1}, "vibrations": {"method": "Our sums over the same harmonic r²SCAN+rVV10 modes and Allen–Feldman diffusivities of our DFT code, with the cells pooled. A participation ratio is 1 where all atoms share a mode's energy equally.", "known_error": "They weren't checked against measurements. In four cells of various glasses, VASP's wavenumbers agreed within about 5 cm⁻¹ (root mean square). So small a cell describes the lowest band poorly, and overstates a localised mode's participation ratio.", "columns": ["per cent of the modes", "their mean diffusivity in mm²/s", "per cent of the conductivity at 300 K", "their mean participation ratio at Γ", "per cent of the infrared intensity at Γ, by the Born charges of every cell"], "by_wavenumber_per_cm": {"0 to 100": [7.7, 0.765, 20.2, 0.28, 0.3], "100 to 200": [12.9, 0.669, 28.5, 0.42, 0.9], "200 to 300": [11.6, 0.527, 18.9, 0.47, 1.2], "300 to 400": [12.6, 0.4, 13.9, 0.46, 3.7], "400 to 500": [11.6, 0.302, 8.4, 0.43, 10.2], "500 to 600": [5.9, 0.24, 2.9, 0.34, 3.6], "600 to 700": [5.0, 0.297, 2.4, 0.35, 2.8], "700 to 800": [6.2, 0.242, 1.9, 0.26, 4.3], "800 to 900": [5.4, 0.139, 0.8, 0.21, 5.7], "900 to 1000": [4.4, 0.091, 0.3, 0.1, 17.4], "1000 to 1100": [8.1, 0.177, 0.8, 0.19, 33.7], "1100 to 1200": [6.7, 0.278, 0.8, 0.2, 13.4], "1200 to 1300": [1.8, 0.218, 0.1, 0.08, 2.5], "1300 to 1400": [0.1, 0.053, 0.0, 0.03, 0.2]}}, "dielectric_response": {"method": "Perturbation theory in r²SCAN+rVV10 by our DFT code, on a shifted 2×2×2 mesh, with the ions' part from the harmonic modes at Γ. One soft mode can dominate that part in a cell, so these are medians over every cell.", "known_error": "These weren't themselves checked against measurements. In 356 oxide cells both constants were a median 2% above those of a method in VASP, whose static constant erred by about 25% against measured oxides. That one was 1.6 to 1.8 times too high for five of nine films with much La or Zr, and only 0.4 to 0.6 of the four highest measured constants, those of Nb₂O₅, SrTa₂O₆, LaLuO₃ and a bismuth borate.", "electronic_dielectric_constant": 2.25, "static_dielectric_constant": 4.87, "mean_born_charges_e": {"O": -1.62, "Si": 3.2, "Zn": 1.9}}, "run_times": ["r²SCAN+rVV10 relaxation, perturbation theory with a field and Allen–Feldman sums in our DFT code, 6 runs (99 atoms): 394 to 800 s each on 16 vCPUs (AMD EPYC)."]}